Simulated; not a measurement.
{"formula": "CsAs4O6Br", "space_group": "P6/mmm", "property": "orbital make-up of the electronic states", "method": {"name": "r²SCAN+rVV10, with Löwdin's projections of the states", "program": "our DFT code", "known_error": "In our tests on 61 crystals, our DFT code and VASP agreed within 0.05 eV on a centre and 1 point on a share nine times in ten, but another choice of orbitals often changes a share by 10 to 60% of itself, and typically moves a centre by 0.1 eV, or by 0.3 for an early metal's d and 0.7 for a metal's p."}, "notes": ["Our DFT code projects the states on free atoms' orbitals, made orthogonal by Löwdin's method, and our own script averages over energy, so counts and shares are approximate.", "A shell's centre is the mean energy of the middle 80% of its filled states, over all its element's atoms, and its marks are the means around their 10% and 90% points. Its count includes its share of the bonds, so a formally empty shell has one too.", "What a shell has below the lowest energy that is counted, as in the 2s bands of N, O and F, is left out, so its count can be short.", "Energies are from the valence-band top, and states are counted down to −12 eV, or −17 for Cs 5p and As 4s. A shell may have gaps between its marks, so its centre is a mean and needn't be a level. Weight in a distant band can pull a mark far out, and the centre too.", "The shares of the highest filled and the lowest empty state are means over any states that are degenerate with them. Those within 0.3 eV can differ, since a flatter band nearby can outweigh that state.", "The rest of the states lies in shells that aren't named, such as most elements' outer s, or in no orbital, as between the atoms. Most metals' empty p shells aren't projected on, so their neighbours' counts and shares take in part of that weight.", "The empty d shell of Cs isn't projected on, so the other atoms' shares take in part of that weight.", "These states are calculated without spin–orbit coupling, which would split Br 4p and Cs 5p.", "The remaining notes are on the crystal's structure and ground state.", "The gap in r²SCAN+rVV10 is typically 20 to 30% too narrow, by our tests."], "structure": {"cell": {"a": 5.274, "c": 9.454}, "sites": [["Cs", "1a", 0, 0, 0], ["As", "4h", "1/3", "2/3", 0.3052], ["O", "6i", 0.5, 0, 0.2023], ["Br", "1b", 0, 0, 0.5]], "relaxed_in": "r²SCAN+rVV10", "starting_structure": "a calculated one, made by putting other elements into a structure from the Materials Project or the Crystallography Open Database and relaxing it with the learned potential PET-OMat"}, "values": {"filled_shells": {"Cs 5p": {"electrons_per_atom": 6.0, "centre_eV": -6.41, "lower_mark_eV": -6.8, "upper_mark_eV": -5.2}, "As 4s": {"electrons_per_atom": 1.4, "centre_eV": -7.4, "lower_mark_eV": -11.5, "upper_mark_eV": -0.8}, "As 4p": {"electrons_per_atom": 1.7, "centre_eV": -4.4, "lower_mark_eV": -6.9, "upper_mark_eV": -1.1}, "O 2p": {"electrons_per_atom": 4.9, "centre_eV": -3.87, "lower_mark_eV": -8.0, "upper_mark_eV": -1.5}, "Br 4p": {"electrons_per_atom": 5.6, "centre_eV": -1.16, "lower_mark_eV": -2.3, "upper_mark_eV": -0.3}}, "shares_within_0.3_eV_of_the_valence_band_top_percent": {"Br 4p": 59, "O 2p": 18, "As 4s": 12, "As 4p": 9, "the rest": 2}, "shares_within_0.3_eV_of_the_conduction_band_bottom_percent": {"As 4p": 56, "O 2p": 20, "As 4s": 4, "the rest": 20}, "shares_of_the_highest_filled_state_percent": {"Br 4p": 60, "O 2p": 18, "As 4s": 13, "As 4p": 8, "the rest": 1}, "shares_of_the_lowest_empty_state_percent": {"As 4p": 52, "As 4s": 15, "O 2p": 3, "the rest": 29}}, "ground_state": {"method": "r²SCAN+rVV10", "program": "our DFT code", "energy_above_hull_meV_per_atom": 0, "magnetic_order": "none"}, "notes_on_the_results": {"notes": ["The highest energy at which Cs 5p holds most of the states is −6.34 eV, with no empty range between that and the next filled states."]}, "run_times": {"this_property": ["Our DFT code, r²SCAN+rVV10 single point with density of states (12 atoms, 108 k-points, 864-point k-mesh for the density of states): 9 s on 16 vCPUs (AMD EPYC)."]}}